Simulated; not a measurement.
{"formula": "Ga2Al4O9", "space_group": "P-3c1", "property": "electric field gradients and quadrupole couplings", "method": {"name": "r²SCAN", "program": "dft", "known_error": "In our tests on 74 crystals, 83 quadrupole couplings of various elements lay typically 10% from the measured ones, and within 25% four times in five, though small ones can be far off."}, "notes": ["The gradients are for atoms at rest. Vzz is the tensor's principal value of largest size. A coupling is the size of eQVzz/h, for the isotope's tabulated quadrupole moment Q (Stone, IAEA, INDC(NDS)-0833, 2021). A site's number counts its element's sites in the structure's order.", "The remaining notes are on the crystal's structure and ground state.", "The gap in r²SCAN is typically 20 to 30% too narrow, by our tests."], "values": {"sites": {"Ga": {"Vzz_1e21_V_per_m2": 2.54, "asymmetry": 0.0, "isotope": "69Ga", "quadrupole_coupling_size_MHz": 10.5, "highest_NQR_line_MHz": 5.26}, "Al1": {"Vzz_1e21_V_per_m2": 0.51, "asymmetry": 0.0, "Vzz_axis": "along c", "isotope": "27Al", "quadrupole_coupling_size_MHz": 1.79, "highest_NQR_line_MHz": 0.537}, "Al2": {"Vzz_1e21_V_per_m2": 0.61, "asymmetry": 0.0, "Vzz_axis": "along c", "isotope": "27Al", "quadrupole_coupling_size_MHz": 2.15, "highest_NQR_line_MHz": 0.645}, "O1": {"Vzz_1e21_V_per_m2": -4.1, "asymmetry": 0.41, "isotope": "17O", "quadrupole_coupling_size_MHz": 2.54, "highest_NQR_line_MHz": 0.738}, "O2": {"Vzz_1e21_V_per_m2": -4.47, "asymmetry": 0.78, "isotope": "17O", "quadrupole_coupling_size_MHz": 2.77, "highest_NQR_line_MHz": 0.758}}}, "structure": {"cell": {"a": 4.834, "c": 13.153}, "sites": [["Ga", "4c", 0, 0, 0.1448], ["Al", "4d", "1/3", "2/3", 0.0181], ["Al", "4d", "1/3", "2/3", 0.3142], ["O", "6f", 0.3159, 0, 0.25], ["O", "12g", 0.0275, 0.3713, 0.918]], "relaxed_in": "r²SCAN", "starting_structure": "a calculated one from the Alexandria database"}, "ground_state": {"method": "r²SCAN", "program": "dft", "energy_above_hull_meV_per_atom": 14, "magnetic_order": "none"}, "notes_on_the_results": {"notes": ["By Löwdin's projections, Al1's p orbital along the axis of Vzz holds 0.40 electrons, and the two across it 0.41 each on average; Al2's p orbital along the axis of Vzz holds 0.40 electrons, and the two across it 0.41 each on average. These counts move charge from anions to cations, so they compare only between sites with like neighbours, and to about 0.03 electron. So small an imbalance says little about the gradient."]}, "run_times": {"this_property": ["r²SCAN single point with electric field gradients (30 atoms, 192 k-points): 13 s on 16 vCPUs (AMD EPYC).", "r²SCAN single point (30 atoms, 192 k-points): 18 s on 16 vCPUs (Intel Xeon).", "Together these used 8.3 vCPU-minutes."]}}